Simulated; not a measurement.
{"material": "amorphous SiO₂/largely crystalline HfO₂ with an oxide layer of 50% Dy and 50% Ga", "family": "dipole layers between amorphous silica and largely crystalline hafnia", "design": {"dopant": "Ga", "codopant": "Dy", "share": 50}, "added_cations_1e14_per_cm2": {"Dy": 3.63, "Ga": 3.63}, "method": "Learned potentials made this structure. NEP89 quenched the two films, and PET-MAD relaxed them, and then, with every mass set to 25 u, melted the middle of the stack at 5000 K, held it at 3200 K for 4.5 ps, cooled it to 1400 K in 9 ps and then to 100 K, and relaxed it. r²SCAN in our DFT code at 500 eV (PAW, Γ point, dipole correction) then relaxed it for up to 12 steps, towards 0.12 eV/Å. Atoms tagged 0 stayed where the potentials put them, and those tagged 2 moved as one body. The undoped stacks' and crystalline oxides' values were calculated beforehand in our DFT code, with the same PAW files. A threshold shift is the vacuum step of a blank, which is the same stack with a layer of HfO₂, less this stack's. The learned potential is poor for open 4f shells, so it melted Y in place of Dy, and only the DFT relaxation tells the two apart. There Dy is trivalent, with its 4f electrons held in the core, so their levels are left out of the gap.", "check_against_measurements": "This method missed its check: for six elements, differences between mean shifts were 0.32 V off, where 0.25 was allowed and predicting no change gives 0.44. That supports a large change's direction, and not its size. The other quantities are unchecked. Measured with Dy alone, in other stacks: about −0.25 V from a 1 nm cap, of which an unknown share reached the interface (Van Elshocht et al., Journal of Vacuum Science and Technology B 27, 209, 2009). No measured shift was compared for Ga.", "limits": "There is no silicon channel, gate metal or fixed charge, and the layer was put at the interface by hand. The potentials have no explicit long-range electrostatics. PET-MAD's energies favour large dipoles more than r²SCAN's do, so it probably exaggerates differences between layers. The slab's free faces can set its gap. The melt's height is fixed by an assumed volume for each oxide, which the added thickness mostly repeats.", "note": "This is one small glass. Its step scatters from glass to glass by 0.6 to 1.2 V, depending on the layer, so only the mean of many is a prediction. A state's shares are as our DFT code divides it among the atoms, and another division would give other shares.", "caution": "Some of these results are doubtful; see the notes after them.", "zero_of_the_shifts": "The blank only adds HfO₂ to HfO₂, which should shift nothing, yet its vacuum step lies 0.26 ± 0.05 V from that of the stack with no layer, for an unknown cause. So the zero of these shifts is unsure by about that much, and those from the blank were mostly more negative than the measured ones. This layer's mean shift is negative from the blank and positive from the stack with no layer, so the calculation doesn't show which way it moves a threshold.", "threshold_shift_of_all_cells_V": {"mean": -0.204, "standard_error": 0.069, "cells": 127, "mean_from_the_stack_with_no_layer": 0.061}, "r2SCAN": {"vacuum_step_hafnia_less_silica_eV": -2.316, "slab_gap_eV": 4.166, "highest_filled_state_shares": {"Si": 0.02, "O": 0.95, "Hf": 0.0, "Ga": 0.01, "Dy": 0.01}, "lowest_empty_state_shares": {"Si": 0.04, "O": 0.55, "Hf": 0.13, "Ga": 0.21, "Dy": 0.07}, "threshold_shift_V": 0.622, "largest_force_left_eV_per_angstrom": 0.096, "dopants": {"Dy": {"effective_coordination_number": 4.57, "oxygen_bond_angstrom": 2.25, "share_of_its_oxygens_on_Si": 0.41, "share_of_its_oxygens_on_Hf": 0.47}, "Ga": {"effective_coordination_number": 3.91, "oxygen_bond_angstrom": 1.875, "share_of_its_oxygens_on_Si": 0.46, "share_of_its_oxygens_on_Hf": 0.38}}, "Si_O_Si_bridges": 42, "oxygens_on_one_Si": 12, "O_O_bonds": 0}, "structure_from_the_learned_potentials": {"cell_angstrom": [10.5, 10.5, 29.0], "elements": "Si O O O O O Si O O O O O Si Si O Si O O O Si O O O Si O Si Si Si O O Si Si O Si Si Si O O O Si Si O Si O O Si O O O O O Si O Si O O O O Si O Si O Si O O O O O O O O O O O O O O O Hf Hf O O O O O Hf Hf Hf Hf O O O O O O O Hf O Hf Hf O Hf O Hf Hf O O O O O Hf O O O O O O Hf O O O Hf O O Hf Hf O Hf O O Hf O Hf Hf O Hf O O O O O O Hf Hf O O Ga O O O Dy Dy Ga Dy Ga O O O Dy O O O Ga O", "tags": "11011111001111111000010010000111011000100000100000101010101000101110011111122212122121211121221121222221222111211212211212111112221221221112221111111111111111111111", "positions_angstrom": [[9.503, 2.734, 11.615], [2.241, 4.789, 16.061], [5.498, 1.942, 7.848], [5.841, 7.084, 11.763], [7.958, 2.593, 12.185], [3.397, 1.008, 12.497], [1.933, 6.218, 9.331], [7.93, 5.278, 16.129], [8.62, 5.064, 6.748], [3.021, 6.167, 8.055], [2.876, 3.458, 11.598], [9.559, 4.285, 11.216], [6.321, 8.499, 11.084], [6.605, 3.264, 12.817], [10.278, 9.12, 12.365], [9.697, 5.541, 10.21], [4.022, 5.49, 12.902], [2.45, 4.68, 5.846], [6.457, 4.384, 8.077], [3.416, 8.642, 6.309], [3.221, 0.674, 7.488], [8.412, 5.754, 9.228], [1.993, 8.897, 7.105], [6.089, 3.212, 7.026], [0.61, 5.247, 9.397], [8.752, 9.887, 7.37], [2.376, 6.126, 6.54], [6.188, 8.374, 7.86], [5.011, 3.895, 6.022], [3.882, 1.65, 9.971], [2.735, 5.019, 11.974], [3.884, 2.177, 11.522], [9.232, 0.253, 6.071], [5.528, 6.142, 13.027], [0.116, 1.487, 14.207], [0.744, 7.982, 7.632], [3.233, 3.182, 7.841], [9.786, 8.64, 7.543], [1.192, 7.667, 9.164], [7.53, 5.58, 7.864], [8.826, 3.444, 6.65], [0.48, 1.343, 7.688], [0.002, 1.269, 6.129], [3.533, 9.895, 5.279], [2.811, 5.954, 10.646], [3.462, 3.5, 6.242], [7.404, 2.807, 6.178], [4.726, 8.61, 7.243], [8.807, 0.345, 8.69], [3.287, 2.171, 5.335], [9.774, 6.852, 11.129], [3.953, 1.818, 8.39], [0.495, 2.763, 15.182], [2.821, 0.724, 5.882], [1.539, 5.411, 12.959], [9.991, 2.781, 5.722], [5.37, 2.724, 11.932], [9.069, 2.975, 8.192], [9.129, 8.011, 12.075], [6.768, 6.92, 7.442], [9.789, 1.638, 8.749], [0.836, 6.633, 6.702], [1.641, 3.256, 16.188], [7.237, 9.408, 7.196], [5.515, 9.653, 11.874], [10.004, 1.878, 10.322], [0.021, 2.214, 12.762], [3.229, 7.18, 5.628], [1.272, 0.677, 5.368], [8.49, 7.406, 13.431], [6.493, 2.752, 14.381], [6.044, 8.495, 9.475], [1.039, 5.253, 19.619], [8.879, 3.634, 18.265], [6.509, 0.087, 17.962], [10.116, 5.365, 23.672], [2.059, 5.371, 23.711], [7.627, 3.623, 21.903], [2.545, 1.763, 18.479], [0.911, 0.115, 23.292], [1.05, 1.881, 19.867], [10.154, 3.615, 21.714], [2.06, 8.864, 23.711], [6.465, 7.214, 17.903], [4.861, 5.377, 23.653], [10.428, 0.081, 19.607], [3.492, 8.87, 22.176], [10.353, 3.567, 19.608], [2.53, 5.418, 18.255], [3.755, 8.804, 19.957], [4.862, 1.876, 23.654], [1.015, 8.83, 19.829], [10.153, 7.117, 21.715], [4.902, 7.122, 21.694], [9.043, 1.827, 20.073], [6.355, 3.812, 17.733], [8.744, 5.373, 22.199], [3.829, 0.154, 18.129], [8.744, 1.873, 22.199], [0.912, 7.118, 23.293], [7.629, 7.125, 21.903], [6.152, 0.125, 23.286], [4.861, 8.874, 23.65], [2.462, 8.872, 18.302], [0.913, 3.616, 23.294], [2.373, 0.117, 21.893], [4.901, 3.62, 21.698], [2.994, 8.998, 16.268], [9.046, 7.162, 17.938], [3.747, 5.474, 19.98], [6.154, 3.624, 23.286], [3.888, 7.058, 17.879], [6.301, 8.872, 19.812], [7.301, 5.374, 23.716], [3.805, 1.843, 20.082], [2.376, 3.62, 21.896], [10.116, 8.873, 23.671], [7.739, 8.92, 18.323], [6.296, 5.387, 19.75], [2.063, 1.866, 23.711], [6.272, 1.95, 19.71], [6.154, 7.124, 23.283], [9.024, 5.461, 20.012], [1.342, 7.128, 17.99], [5.148, 7.13, 19.567], [7.752, 5.414, 18.287], [9.026, 0.102, 18.145], [3.493, 1.869, 22.179], [7.304, 1.876, 23.721], [7.625, 0.126, 21.904], [5.136, 3.67, 19.536], [7.301, 8.876, 23.717], [3.492, 5.372, 22.179], [5.19, 0.133, 19.589], [2.373, 7.12, 21.892], [8.743, 8.875, 22.197], [9.005, 8.809, 20.006], [2.786, 8.62, 13.371], [3.613, 3.616, 18.239], [4.9, 0.123, 21.698], [10.121, 1.866, 23.667], [10.152, 0.113, 21.712], [10.398, 7.11, 19.542], [7.805, 1.792, 18.378], [1.352, 0.333, 14.418], [7.822, 2.018, 16.39], [2.994, 0.214, 15.516], [9.278, 0.669, 14.486], [4.752, 10.298, 14.777], [7.909, 8.727, 11.258], [7.277, 0.471, 15.051], [5.218, 8.224, 16.132], [4.098, 9.888, 12.959], [2.386, 6.568, 14.492], [7.106, 3.651, 15.929], [2.72, 1.962, 16.269], [0.547, 7.715, 14.88], [7.463, 8.899, 16.069], [8.934, 7.22, 15.435], [6.582, 4.892, 12.968], [5.312, 6.902, 14.474], [1.114, 3.316, 17.756], [0.985, 9.087, 13.674], [1.323, 0.097, 18.055]]}, "structure_after_r2SCAN": {"cell_angstrom": [10.5, 10.5, 29.0], "elements": "Si O O O O O Si O O O O O Si Si O Si O O O Si O O O Si O Si Si Si O O Si Si O Si Si Si O O O Si Si O Si O O Si O O O O O Si O Si O O O O Si O Si O Si O O O O O O O O O O O O O O O Hf Hf O O O O O Hf Hf Hf Hf O O O O O O O Hf O Hf Hf O Hf O Hf Hf O O O O O Hf O O O O O O Hf O O O Hf O O Hf Hf O Hf O O Hf O Hf Hf O Hf O O O O O O Hf Hf O O Ga O O O Dy Dy Ga Dy Ga O O O Dy O O O Ga O", "tags": "11011111001111111000010010000111011000100000100000101010101000101110011111122212122121211121221121222221222111211212211212111112221221221112221111111111111111111111", "positions_angstrom": [[9.664, 2.701, 11.58], [2.679, 4.761, 15.808], [5.498, 1.942, 7.848], [6.146, 7.094, 11.624], [8.152, 2.484, 12.209], [3.736, 1.019, 12.515], [1.932, 6.192, 9.306], [8.343, 5.255, 15.827], [8.62, 5.064, 6.748], [3.021, 6.167, 8.055], [3.06, 3.45, 11.634], [9.602, 4.241, 11.156], [6.622, 8.516, 10.973], [6.784, 3.242, 12.699], [10.612, 9.13, 12.053], [9.753, 5.485, 10.138], [4.273, 5.541, 12.721], [2.45, 4.68, 5.846], [6.457, 4.384, 8.077], [3.416, 8.642, 6.309], [3.221, 0.674, 7.488], [8.431, 5.756, 9.227], [1.993, 8.897, 7.105], [6.089, 3.212, 7.026], [0.639, 5.179, 9.299], [8.752, 9.887, 7.37], [2.376, 6.126, 6.54], [6.188, 8.374, 7.86], [5.011, 3.895, 6.022], [3.916, 1.619, 9.968], [2.902, 5.023, 11.954], [4.074, 2.192, 11.483], [9.232, 0.253, 6.071], [5.788, 6.135, 12.853], [0.445, 1.442, 14.054], [0.744, 7.982, 7.632], [3.233, 3.182, 7.841], [9.786, 8.64, 7.543], [1.189, 7.639, 9.159], [7.53, 5.58, 7.864], [8.826, 3.444, 6.65], [0.48, 1.343, 7.688], [0.002, 1.269, 6.129], [3.533, 9.895, 5.279], [2.811, 5.92, 10.613], [3.462, 3.5, 6.242], [7.404, 2.807, 6.178], [4.726, 8.61, 7.243], [8.807, 0.345, 8.69], [3.287, 2.171, 5.335], [9.98, 6.756, 11.084], [3.953, 1.818, 8.39], [0.838, 2.695, 15.051], [2.821, 0.724, 5.882], [1.802, 5.419, 13.034], [9.991, 2.781, 5.722], [5.588, 2.753, 11.741], [9.069, 2.975, 8.192], [9.405, 8.067, 11.841], [6.768, 6.92, 7.442], [9.789, 1.638, 8.749], [0.836, 6.633, 6.702], [2.073, 3.234, 15.918], [7.237, 9.408, 7.196], [5.995, 9.682, 11.895], [10.112, 1.834, 10.298], [0.275, 2.259, 12.665], [3.229, 7.18, 5.628], [1.272, 0.677, 5.368], [8.693, 7.634, 13.225], [6.606, 2.762, 14.26], [6.068, 8.548, 9.457], [1.542, 5.227, 19.324], [9.368, 3.609, 17.943], [6.995, 0.08, 17.62], [10.641, 5.334, 23.339], [2.584, 5.34, 23.378], [8.152, 3.592, 21.57], [3.038, 1.728, 18.171], [1.436, 0.084, 22.959], [1.562, 1.843, 19.566], [10.678, 3.583, 21.382], [2.585, 8.833, 23.379], [6.949, 7.178, 17.611], [5.386, 5.346, 23.32], [10.921, 0.057, 19.275], [4.016, 8.838, 21.844], [10.853, 3.536, 19.279], [3.016, 5.373, 17.957], [4.257, 8.78, 19.636], [5.387, 1.845, 23.322], [1.508, 8.795, 19.503], [10.678, 7.086, 21.382], [5.427, 7.09, 21.362], [9.555, 1.797, 19.738], [6.814, 3.81, 17.455], [9.269, 5.341, 21.866], [4.319, 0.099, 17.77], [9.268, 1.841, 21.866], [1.436, 7.086, 22.961], [8.154, 7.093, 21.571], [6.677, 0.094, 22.954], [5.386, 8.843, 23.318], [2.932, 8.827, 17.998], [1.438, 3.585, 22.961], [2.898, 0.086, 21.561], [5.426, 3.589, 21.366], [3.354, 8.918, 15.95], [9.523, 7.136, 17.615], [4.257, 5.446, 19.657], [6.678, 3.592, 22.954], [4.364, 7.043, 17.567], [6.798, 8.86, 19.481], [7.826, 5.343, 23.383], [4.319, 1.791, 19.748], [2.9, 3.589, 21.564], [10.641, 8.842, 23.338], [8.226, 8.9, 17.999], [6.804, 5.362, 19.459], [2.588, 1.835, 23.378], [6.786, 1.926, 19.38], [6.678, 7.093, 22.951], [9.531, 5.435, 19.682], [1.821, 7.078, 17.663], [5.647, 7.099, 19.248], [8.234, 5.395, 17.977], [9.518, 0.079, 17.812], [4.018, 1.838, 21.847], [7.829, 1.845, 23.388], [8.15, 0.095, 21.572], [5.64, 3.643, 19.214], [7.826, 8.844, 23.384], [4.016, 5.34, 21.846], [5.686, 0.112, 19.243], [2.898, 7.088, 21.559], [9.268, 8.844, 21.865], [9.51, 8.784, 19.678], [3.122, 8.628, 13.109], [4.108, 3.576, 17.932], [5.425, 0.091, 21.365], [10.646, 1.835, 23.335], [10.676, 0.082, 21.379], [10.887, 7.075, 19.206], [8.31, 1.765, 18.04], [1.695, 0.31, 14.206], [8.256, 2.028, 16.06], [3.367, 0.177, 15.261], [9.645, 0.554, 14.283], [5.151, 10.241, 14.616], [8.221, 8.697, 10.909], [7.617, 0.436, 14.802], [5.642, 8.242, 15.902], [4.47, 9.87, 12.807], [2.774, 6.693, 14.411], [7.47, 3.647, 15.661], [3.158, 1.95, 15.969], [0.882, 7.776, 14.618], [7.876, 8.885, 15.811], [9.318, 7.218, 15.141], [6.828, 4.873, 12.804], [5.596, 6.884, 14.301], [1.608, 3.296, 17.504], [1.312, 9.106, 13.375], [1.811, 0.069, 17.738]]}, "notes_on_the_results": {"known_limit": "Where our DFT code holds a lanthanide's 4f shell in the core, it uses pslibrary's PAW files with an added f projector. That projector was set by agreement with VASP, so a repeat in VASP isn't wholly independent. "}, "run_times": ["melt and quench of 2 cells with the learned potential PET-MAD, 64 runs (164 atoms): 2,379 to 7,115 s each on 4 vCPUs (AMD EPYC, Intel Xeon).", "r²SCAN relaxation in our DFT code, 128 runs (164 atoms): 133 to 1,207 s each on 16 vCPUs (AMD EPYC, Intel Xeon).", "HSE06 single point in our DFT code, 4 runs (164 atoms): 446 to 975 s each on 16 vCPUs (AMD EPYC, Intel Xeon)."]}